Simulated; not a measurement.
{"material": "amorphous SiO₂/largely crystalline HfO₂ with an oxide layer of 75% Pr and 25% Sr", "family": "dipole layers between amorphous silica and largely crystalline hafnia", "design": {"dopant": "Sr", "codopant": "Pr", "share": 75}, "added_cations_1e14_per_cm2": {"Pr": 5.44, "Sr": 1.81}, "method": "Learned potentials made this structure. NEP89 quenched the two films, and PET-MAD relaxed them, and then, with every mass set to 25 u, melted the middle of the stack at 5000 K, held it at 3200 K for 4.5 ps, cooled it to 1400 K in 9 ps and then to 100 K, and relaxed it. r²SCAN in our DFT code at 500 eV (PAW, Γ point, dipole correction) then relaxed it for up to 12 steps, towards 0.12 eV/Å. Atoms tagged 0 stayed where the potentials put them, and those tagged 2 moved as one body. The undoped stacks' and crystalline oxides' values were calculated beforehand in our DFT code, with the same PAW files. A threshold shift is the vacuum step of a blank, which is the same stack with a layer of HfO₂, less this stack's. The learned potential is poor for open 4f shells, so it melted La in place of Pr, and only the DFT relaxation tells the two apart. There Pr is trivalent, with its 4f electrons held in the core, so their levels are left out of the gap.", "check_against_measurements": "This method missed its check: for six elements, differences between mean shifts were 0.32 V off, where 0.25 was allowed and predicting no change gives 0.44. That supports a large change's direction, and not its size. The other quantities are unchecked. No measured shift was compared for Pr. Measured with Sr alone, in other stacks: the most negative of five caps of unknown dose (Kirsch et al., Applied Physics Letters, 2008), whose shifts were 0.25 to 0.6 V in size (Sivasubramani et al., VLSI Symposium 2007).", "limits": "There is no silicon channel, gate metal or fixed charge, and the layer was put at the interface by hand. The potentials have no explicit long-range electrostatics. PET-MAD's energies favour large dipoles more than r²SCAN's do, so it probably exaggerates differences between layers. The slab's free faces can set its gap. The melt's height is fixed by an assumed volume for each oxide, which the added thickness mostly repeats.", "note": "This is one small glass. Its step scatters from glass to glass by 0.6 to 1.2 V, depending on the layer, so only the mean of many is a prediction. A state's shares are as our DFT code divides it among the atoms, and another division would give other shares.", "caution": "Some of these results are doubtful; see the notes after them.", "zero_of_the_shifts": "The blank only adds HfO₂ to HfO₂, which should shift nothing, yet its vacuum step lies 0.26 ± 0.05 V from that of the stack with no layer, for an unknown cause. So the zero of these shifts is unsure by about that much, and those from the blank were mostly more negative than the measured ones.", "threshold_shift_of_all_cells_V": {"mean": -0.801, "standard_error": 0.067, "cells": 128, "mean_from_the_stack_with_no_layer": -0.536}, "r2SCAN": {"vacuum_step_hafnia_less_silica_eV": -0.349, "slab_gap_eV": 3.503, "highest_filled_state_shares": {"O": 0.95, "Si": 0.0, "Hf": 0.05, "Pr": 0.0, "Sr": 0.0}, "lowest_empty_state_shares": {"O": 0.53, "Si": 0.03, "Hf": 0.01, "Pr": 0.41, "Sr": 0.02}, "threshold_shift_V": -0.619, "largest_force_left_eV_per_angstrom": 0.141, "dopants": {"Pr": {"effective_coordination_number": 4.46, "oxygen_bond_angstrom": 2.331, "share_of_its_oxygens_on_Si": 0.72, "share_of_its_oxygens_on_Hf": 0.32}, "Sr": {"effective_coordination_number": 5.3, "oxygen_bond_angstrom": 2.491, "share_of_its_oxygens_on_Si": 0.45, "share_of_its_oxygens_on_Hf": 0.73}}, "Si_O_Si_bridges": 40, "oxygens_on_one_Si": 16, "O_O_bonds": 0}, "structure_from_the_learned_potentials": {"cell_angstrom": [10.5, 10.5, 30.0], "elements": "O O O Si O O Si O O Si Si Si O O Si Si O Si O Si O Si Si Si O O Si O Si O O O Si Si O O Si O O Si O O Si O O O O O O O O O O Si O Si Si O O Si O O O O O O O O Si O O O O Hf Hf O O O O O O O O Hf Hf O O Hf O O O Hf O O O O Hf Hf O O O O Hf O Hf O O O Hf O Hf Hf O O O O O Hf Hf Hf O O O Hf Hf O O Hf O Hf O O O Hf O Hf O O O O Hf O Hf O O Pr O Pr Pr O Pr O O Pr O O O Sr O O O Sr Pr", "tags": "0110111100111100010000100000110111010111101111010000110011100111100010102121122122212112121111111122221112222122121112211221221112222211211222111111111111111111111", "positions_angstrom": [[9.99, 1.163, 5.613], [6.366, 2.738, 13.645], [1.659, 8.952, 16.993], [6.334, 0.602, 7.402], [10.187, 8.303, 9.595], [7.712, 6.109, 13.57], [7.02, 2.624, 12.134], [0.319, 9.472, 11.887], [8.33, 4.993, 8.105], [7.31, 4.896, 9.369], [1.078, 2.849, 9.058], [4.603, 8.985, 10.009], [8.514, 9.97, 10.795], [4.124, 2.532, 10.233], [10.016, 8.405, 7.993], [2.273, 7.023, 7.223], [2.165, 5.665, 6.325], [9.17, 6.382, 12.903], [5.89, 4.426, 8.689], [10.462, 2.546, 6.402], [2.137, 4.033, 8.394], [7.879, 7.685, 6.179], [4.456, 3.748, 11.206], [8.198, 4.75, 6.488], [9.816, 9.944, 7.492], [5.176, 10.099, 6.85], [4.969, 8.501, 7.072], [7.59, 0.715, 6.384], [4.941, 3.602, 13.989], [7.085, 6.19, 10.25], [8.616, 7.689, 7.617], [3.878, 3.452, 12.706], [9.387, 3.755, 11.164], [9.657, 8.83, 11.041], [2.608, 6.528, 8.748], [6.086, 3.864, 11.476], [9.007, 10.452, 6.167], [8.647, 2.769, 12.289], [4.106, 5.266, 10.706], [7.057, 10.447, 10.402], [3.052, 0.745, 11.912], [3.49, 7.952, 6.628], [2.682, 8.254, 15.949], [8.888, 7.658, 11.899], [6.688, 1.291, 11.259], [4.425, 2.933, 15.353], [8.546, 9.016, 5.416], [0.258, 3.368, 10.384], [6.987, 0.029, 8.768], [0.841, 7.789, 7.272], [8.214, 6.169, 5.646], [1.482, 3.083, 6.041], [3.815, 7.823, 10.853], [0.978, 2.691, 15.822], [6.249, 7.796, 6.334], [5.566, 3.624, 7.29], [2.942, 6.447, 10.347], [4.056, 9.149, 15.874], [1.9, 1.552, 9.555], [2.477, 4.132, 6.809], [10.492, 2.224, 7.984], [8.16, 3.723, 10.12], [5.963, 9.284, 10.894], [3.902, 10.381, 9.638], [5.087, 5.224, 14.09], [5.664, 2.043, 7.603], [4.088, 3.887, 6.662], [4.992, 8.235, 8.661], [3.22, 1.164, 10.403], [6.736, 4.058, 6.242], [1.825, 6.23, 11.433], [9.41, 3.754, 6.058], [3.622, 0.391, 22.57], [9.236, 0.373, 20.49], [2.21, 5.648, 23.055], [3.213, 6.696, 16.162], [2.503, 9.132, 20.845], [8.831, 2.149, 24.535], [8.833, 9.145, 24.536], [2.497, 5.651, 20.993], [1.095, 0.398, 22.77], [6.346, 3.9, 22.77], [0.773, 9.149, 24.582], [6.5, 5.668, 19.157], [10.127, 0.398, 24.162], [10.27, 2.13, 20.638], [6.956, 9.189, 17.087], [2.211, 9.148, 23.056], [2.623, 4.145, 18.947], [8.832, 5.65, 24.538], [7.848, 3.989, 18.829], [9.134, 3.9, 20.454], [7.736, 2.231, 20.869], [7.863, 0.399, 19.041], [7.724, 5.586, 20.896], [1.891, 2.369, 17.173], [3.913, 7.432, 20.428], [6.529, 2.136, 19.161], [8.874, 7.392, 22.578], [3.581, 9.146, 24.528], [8.875, 0.394, 22.579], [0.772, 2.149, 24.583], [1.308, 9.078, 19.067], [5.054, 9.143, 20.599], [1.185, 5.689, 19.45], [6.347, 0.4, 22.77], [3.621, 3.895, 22.572], [1.093, 3.898, 22.767], [4.874, 7.398, 24.157], [10.247, 5.656, 20.846], [7.462, 9.149, 23.063], [2.209, 2.149, 23.055], [5.314, 0.437, 18.81], [6.02, 2.148, 24.584], [5.013, 5.672, 20.566], [5.228, 3.801, 18.805], [10.314, 9.151, 20.576], [4.874, 0.397, 24.156], [10.127, 3.898, 24.161], [1.248, 2.144, 19.155], [2.481, 2.204, 20.826], [1.096, 7.397, 22.769], [6.348, 7.4, 22.772], [3.932, 3.88, 20.484], [4.874, 3.898, 24.156], [6.021, 5.648, 24.584], [0.067, 0.418, 18.736], [6.576, 9.163, 19.134], [5.265, 7.46, 18.666], [7.461, 2.149, 23.062], [3.579, 2.146, 24.526], [3.581, 5.649, 24.527], [0.774, 5.647, 24.582], [10.126, 7.397, 24.161], [7.776, 9.128, 20.897], [9.137, 7.41, 20.461], [3.623, 7.394, 22.571], [5.028, 2.129, 20.678], [0.045, 7.321, 18.901], [8.872, 3.896, 22.579], [7.462, 5.649, 23.064], [6.021, 9.15, 24.583], [3.937, 0.38, 20.445], [6.298, 5.481, 17.056], [9.645, 5.135, 11.934], [5.768, 7.554, 16.245], [2.11, 8.205, 14.416], [1.888, 5.919, 13.765], [6.067, 6.582, 12.096], [9.872, 2.668, 16.18], [3.674, 4.512, 16.885], [2.538, 7.293, 18.995], [6.977, 2.091, 17.098], [7.89, 3.873, 16.342], [2.61, 0.391, 18.93], [7.755, 7.342, 19.0], [0.114, 3.967, 18.944], [8.842, 0.398, 16.871], [1.269, 1.452, 14.826], [1.574, 4.152, 15.346], [10.297, 6.58, 13.999], [3.916, 0.833, 16.784], [1.678, 10.288, 13.379]]}, "structure_after_r2SCAN": {"cell_angstrom": [10.5, 10.5, 30.0], "elements": "O O O Si O O Si O O Si Si Si O O Si Si O Si O Si O Si Si Si O O Si O Si O O O Si Si O O Si O O Si O O Si O O O O O O O O O O Si O Si Si O O Si O O O O O O O O Si O O O O Hf Hf O O O O O O O O Hf Hf O O Hf O O O Hf O O O O Hf Hf O O O O Hf O Hf O O O Hf O Hf Hf O O O O O Hf Hf Hf O O O Hf Hf O O Hf O Hf O O O Hf O Hf O O O O Hf O Hf O O Pr O Pr Pr O Pr O O Pr O O O Sr O O O Sr Pr", "tags": "0110111100111100010000100000110111010111101111010000110011100111100010102121122122212112121111111122221112222122121112211221221112222211211222111111111111111111111", "positions_angstrom": [[9.99, 1.163, 5.613], [6.338, 2.754, 13.487], [2.177, 9.714, 16.771], [6.334, 0.602, 7.402], [10.231, 8.346, 9.59], [7.635, 6.312, 13.494], [7.029, 2.653, 12.02], [0.4, 9.794, 11.756], [8.33, 4.993, 8.105], [7.31, 4.896, 9.369], [1.076, 2.856, 9.064], [4.582, 9.011, 9.986], [8.477, 9.894, 10.816], [4.153, 2.564, 10.062], [10.016, 8.405, 7.993], [2.273, 7.023, 7.223], [2.165, 5.665, 6.325], [9.148, 6.402, 12.92], [5.89, 4.426, 8.689], [10.462, 2.546, 6.402], [2.137, 4.033, 8.394], [7.879, 7.685, 6.179], [4.468, 3.745, 11.089], [8.198, 4.75, 6.488], [9.816, 9.944, 7.492], [5.176, 10.099, 6.85], [4.969, 8.501, 7.072], [7.59, 0.715, 6.384], [4.95, 3.639, 13.824], [7.143, 6.205, 10.24], [8.616, 7.689, 7.617], [3.897, 3.379, 12.563], [9.388, 3.782, 11.147], [9.782, 8.935, 11.045], [2.608, 6.528, 8.748], [6.094, 3.896, 11.34], [9.007, 10.452, 6.167], [8.658, 2.775, 12.251], [4.072, 5.276, 10.655], [7.056, 10.427, 10.392], [3.309, 0.734, 11.803], [3.49, 7.952, 6.628], [2.915, 8.756, 15.687], [9.251, 7.749, 12.022], [6.709, 1.302, 11.18], [4.542, 3.132, 15.268], [8.546, 9.016, 5.416], [0.272, 3.406, 10.383], [6.987, 0.029, 8.768], [0.841, 7.789, 7.272], [8.214, 6.169, 5.646], [1.482, 3.083, 6.041], [3.812, 7.835, 10.838], [1.376, 3.223, 15.589], [6.249, 7.796, 6.334], [5.566, 3.624, 7.29], [2.923, 6.463, 10.338], [4.258, 9.587, 15.231], [1.892, 1.564, 9.578], [2.477, 4.132, 6.809], [10.492, 2.224, 7.984], [8.172, 3.701, 10.088], [5.919, 9.31, 10.888], [3.891, 10.377, 9.492], [5.038, 5.275, 13.839], [5.664, 2.043, 7.603], [4.088, 3.887, 6.662], [4.992, 8.235, 8.661], [3.293, 1.178, 10.292], [6.736, 4.058, 6.242], [1.798, 6.3, 11.417], [9.41, 3.754, 6.058], [4.079, 1.201, 22.266], [9.634, 1.166, 20.173], [2.667, 6.458, 22.751], [3.408, 7.21, 15.937], [2.939, 9.91, 20.592], [9.288, 2.96, 24.231], [9.289, 9.955, 24.232], [2.938, 6.424, 20.678], [1.552, 1.209, 22.466], [6.803, 4.71, 22.466], [1.23, 9.959, 24.278], [6.918, 6.48, 18.85], [10.583, 1.208, 23.858], [10.685, 2.919, 20.37], [7.298, 10.033, 16.769], [2.668, 9.958, 22.752], [3.073, 4.952, 18.584], [9.288, 6.46, 24.233], [8.312, 4.899, 18.524], [9.574, 4.709, 20.155], [8.163, 3.054, 20.517], [8.251, 1.196, 18.716], [8.161, 6.421, 20.589], [2.253, 2.961, 16.949], [4.343, 8.242, 20.145], [6.94, 2.934, 18.797], [9.331, 8.203, 22.274], [4.038, 9.956, 24.224], [9.331, 1.204, 22.275], [1.229, 2.959, 24.279], [1.707, 9.862, 18.86], [5.489, 9.958, 20.299], [1.635, 6.474, 19.126], [6.804, 1.211, 22.466], [4.078, 4.705, 22.268], [1.55, 4.708, 22.463], [5.331, 8.208, 23.853], [10.696, 6.454, 20.525], [7.919, 9.959, 22.759], [2.666, 2.959, 22.751], [5.691, 1.248, 18.473], [6.477, 2.958, 24.28], [5.451, 6.489, 20.256], [5.678, 4.619, 18.513], [10.73, 9.934, 20.32], [5.33, 1.207, 23.852], [10.583, 4.708, 23.857], [1.642, 2.908, 18.904], [2.92, 3.032, 20.532], [1.553, 8.208, 22.465], [6.804, 8.21, 22.468], [4.353, 4.692, 20.163], [5.331, 4.708, 23.852], [6.478, 6.458, 24.28], [0.445, 1.185, 18.467], [6.986, 9.981, 18.836], [5.659, 8.296, 18.345], [7.918, 2.959, 22.758], [4.036, 2.956, 24.222], [4.038, 6.46, 24.223], [1.231, 6.457, 24.278], [10.583, 8.207, 23.857], [8.204, 9.937, 20.581], [9.555, 8.191, 20.146], [4.08, 8.204, 22.267], [5.458, 2.941, 20.36], [0.455, 8.107, 18.589], [9.328, 4.707, 22.275], [7.918, 6.459, 22.76], [6.478, 9.96, 24.279], [4.382, 1.201, 20.166], [6.655, 6.26, 16.714], [9.564, 5.176, 11.905], [6.108, 8.365, 16.018], [1.959, 8.627, 14.355], [1.849, 6.374, 13.74], [5.929, 6.571, 12.022], [10.296, 3.367, 15.918], [4.23, 5.063, 16.545], [2.951, 8.112, 18.745], [7.472, 3.012, 16.794], [8.53, 4.855, 16.128], [2.976, 1.136, 18.739], [8.163, 8.158, 18.668], [0.548, 4.737, 18.651], [9.148, 1.219, 16.513], [1.524, 1.896, 14.672], [2.074, 4.59, 15.046], [10.118, 6.312, 14.204], [3.999, 1.182, 16.536], [1.769, 10.668, 13.269]]}, "notes_on_the_results": {"known_limit": "Where our DFT code holds a lanthanide's 4f shell in the core, it uses pslibrary's PAW files with an added f projector. That projector was set by agreement with VASP, so a repeat in VASP isn't wholly independent. "}, "run_times": ["melt and quench of 2 cells with the learned potential PET-MAD, 64 runs (163 atoms): 2,326 to 5,967 s each on 4 vCPUs (AMD EPYC, Intel Xeon).", "r²SCAN relaxation in our DFT code, 128 runs (163 atoms): 181 to 1,067 s each on 16 vCPUs (AMD EPYC, Intel Xeon).", "HSE06 single point in our DFT code, 4 runs (163 atoms): 485 to 1,467 s each on 16 vCPUs (AMD EPYC, Intel Xeon)."]}